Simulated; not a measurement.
{"material": "amorphous Ga₅₂Si₂₈W₂₀ oxide", "nominal_atomic_percent": {"Ga": 17.69, "O": 65.99, "Si": 9.52, "W": 6.8}, "how_its_cells_were_made": "The learned potential PET-MAD-S 1.6 cooled 6 melts of about 102 atoms (starting temperature 3600 to 4100 K) at 80 to 91 K/ps, with its pressure corrected to DFT's, to 45% of their starting temperature, and then to 300 K in a few ps. VASP, in r²SCAN+rVV10 without spin, then relaxed each glass's atoms and volume at 0 K. Springs kept the hot anions from pairing. So fast a quench leaves more disorder than a real glass has, and the composition may really crystallise or unmix.", "cells": 6, "density": {"method": "The volume that VASP's r²SCAN+rVV10 gave after the learned potential's quench.", "known_error": "It was 4% from the measured density (root mean square) in 45 oxide glasses and dense films.", "caution": "Some of these results are doubtful; see the notes after them.", "g_per_cm3": 4.26, "notes_on_the_results": {"caution": ["In cell 5, 7.8% of the volume lies over 2.2 Å from any atom, where another cell of this glass has 2%. Such holes can put the density, the conductivity and the dielectric constants far under a dense film's."]}}, "thermal_conductivity": {"method": "Calculated by the harmonic theory of Allen and Feldman, in r²SCAN+rVV10 without spin, by our plane-wave PAW DFT code. That relaxed each cell's atoms again at its volume, to 0.003 eV/Å, and found its force constants by perturbation theory, at 500 eV and Γ. They were interpolated to 4×4×4 wavevectors, with the long-ranged forces of the Born charges. A mode's diffusivity sums its couplings to the others by the heat flux, and we gave that sum's delta function a Gaussian's standard deviation of 1.1 to 1.2 meV, which is four spacings of the lower half of the modes. The modes have Bose–Einstein statistics, and the structure is frozen at every temperature. Anharmonicity, the long free paths of sound waves, any electrons' heat and a film's interfaces are left out.", "known_error": "It usually reads low, and it failed its check on films. For about 55 bulk oxide glasses at room temperature, it gave a median 0.8 of the measured value, and 0.65 to 1.1 for eight in ten. About a quarter of those were measured as diffusivities, which we multiplied by our own heat capacities. For 19 oxide and nitride films the median was 0.8 too, but that range was 0.5 to 1.6, and it predicted the changes between one laboratory's films no better than assuming none. In–Zn and In–Ga–Zn oxides read 0.45 to 0.75, and no oxide of Hf or Zr could be checked. Other temperatures are nearly unchecked, and the cold values can be much lower still, as Si₃N₄'s was at 100 K.", "numerical_tests": "In tests on three to fourteen oxide cells each, other k-points, a higher cutoff or HSE06 moved the value at 300 K by under 2%. Twice the atoms moved Al₂O₃'s by 2%, and SiO₂'s by −1 ± 8%. VASP's force constants, with our own sum, agreed within 3% in two cells.", "cautions": ["Some of these results are doubtful; see the notes after them."], "at_300_k_w_per_m_k": 0.536, "its_standard_error_over_the_cells": 0.02, "by_cell_at_300_k_w_per_m_k": {"1": 0.506, "2": 0.496, "3": 0.547, "4": 0.597, "5": 0.489, "6": 0.579}, "thermal_diffusivity_at_300_k_mm2_per_s": 0.278, "by_temperature_w_per_m_k": {"100 K": 0.321, "150 K": 0.41, "200 K": 0.467, "250 K": 0.506, "300 K": 0.536, "400 K": 0.576, "500 K": 0.6, "600 K": 0.616}, "notes_on_the_results": {"cautions": ["In cell 6, some interpolated modes away from Γ are imaginary, and are left out."]}}, "minimum_thermal_conductivity": {"method": "Cahill and Pohl's formula, for comparison, with the speeds of sound from Voigt's averages of VASP's r²SCAN+rVV10 elastic constants. For those a learned potential proposed how the ions follow a strain.", "known_error": "For about 75 oxides and nitrides, the value at 300 K was a median 1.0 times the measured one, and 0.7 to 1.6 for eight in ten. Such cells' Young's moduli average about a fifth under the measured ones, so the speeds are probably a tenth low.", "longitudinal_and_transverse_speeds_km_per_s": [3.88, 2.22], "at_300_k_w_per_m_k": 0.72, "at_high_temperature_w_per_m_k": 0.77}, "thermodynamics": {"method": "Our harmonic sums over the same r²SCAN+rVV10 modes of our DFT code, at constant volume.", "known_error": "They weren't checked against measurements. They leave out anharmonicity, expansion, the glass transition and the configurational entropy.", "heat_capacity_j_per_g_k": {"100 K": 0.194, "150 K": 0.283, "200 K": 0.353, "250 K": 0.408, "300 K": 0.452, "400 K": 0.514, "500 K": 0.553, "600 K": 0.579}, "vibrational_entropy_at_300_k_j_per_k_and_mole_of_atoms": 18.9, "zero_point_energy_mev_per_atom": 81.9}, "vibrations": {"method": "Our sums over the same harmonic r²SCAN+rVV10 modes and Allen–Feldman diffusivities of our DFT code, with the cells pooled. A participation ratio is 1 where all atoms share a mode's energy equally.", "known_error": "They weren't checked against measurements. In four cells of various glasses, VASP's wavenumbers agreed within about 5 cm⁻¹ (root mean square). So small a cell describes the lowest band poorly, and overstates a localised mode's participation ratio.", "columns": ["per cent of the modes", "their mean diffusivity in mm²/s", "per cent of the conductivity at 300 K", "their mean participation ratio at Γ", "per cent of the infrared intensity at Γ, by the Born charges of every cell"], "by_wavenumber_per_cm": {"0 to 100": [10.2, 0.533, 28.0, 0.28, 0.5], "100 to 200": [16.5, 0.377, 31.0, 0.39, 2.5], "200 to 300": [15.2, 0.269, 19.1, 0.38, 5.9], "300 to 400": [12.9, 0.191, 10.3, 0.32, 7.3], "400 to 500": [9.6, 0.115, 4.0, 0.22, 6.8], "500 to 600": [7.4, 0.098, 2.2, 0.15, 8.3], "600 to 700": [6.1, 0.101, 1.5, 0.12, 10.1], "700 to 800": [4.6, 0.094, 0.8, 0.09, 11.8], "800 to 900": [5.3, 0.168, 1.3, 0.12, 18.9], "900 to 1000": [5.3, 0.167, 1.0, 0.13, 13.4], "1000 to 1100": [5.4, 0.133, 0.6, 0.09, 11.3], "1100 to 1200": [1.3, 0.105, 0.1, 0.04, 3.0], "1200 to 1300": [0.1, 0.045, 0.0, 0.02, 0.3]}}, "dielectric_response": {"method": "Perturbation theory in r²SCAN+rVV10 by our DFT code, on a shifted 2×2×2 mesh, with the ions' part from the harmonic modes at Γ. One soft mode can dominate that part in a cell, so these are medians over every cell.", "known_error": "These weren't themselves checked against measurements. In 356 oxide cells both constants were a median 2% above those of a method in VASP, whose static constant erred by about 25% against measured oxides. That one was 1.6 to 1.8 times too high for five of nine films with much La or Zr, and only 0.4 to 0.6 of the four highest measured constants, those of Nb₂O₅, SrTa₂O₆, LaLuO₃ and a bismuth borate.", "electronic_dielectric_constant": 2.86, "static_dielectric_constant": 7.63, "mean_born_charges_e": {"Ga": 2.95, "O": -1.75, "Si": 3.32, "W": 4.64}}, "run_times": ["r²SCAN+rVV10 relaxation, perturbation theory with a field and Allen–Feldman sums in our DFT code, 6 runs (100 to 103 atoms): 573 to 824 s each on 16 vCPUs (AMD EPYC)."]}